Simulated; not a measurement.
{"formula": "Sc4CuGa", "space_group": "Cm", "property": "magnetic ground state among collinear orders", "method": {"name": "r²SCAN", "program": "dft", "known_error": "On metals with no moment on V to Ni or in an f shell in our tests, it told rightly whether a magnet has a net moment or is an antiferromagnet in 4 of 7, gave moments to 7 of 18 that have no magnetic order, and made weak magnets' moments several times too large. Its competing phases and elements may have used any of our builds. Put on one zero, their energies agreed within 0.13 meV per atom in nine of ten, but about one magnetic run in fifty ended in another state."}, "notes": ["The moments are spins alone, and a site's is that within a sphere whose radius is about 0.4 of its atom's shortest bond.", "A label such as Sc1 counts that element's sites, in the structure's order.", "The polarisation is averaged over about 0.1 eV.", "r²SCAN can give a metal moments that are too large, or that the real one lacks, and can choose the wrong order."], "caution": "Some of these results are doubtful; see the notes after them.", "values": {"magnetic_order": "ferromagnetic", "kind_of_order_is_decided_in_this_method": false, "net_moment_μB_per_formula_unit": 1.99, "magnetisation_T": 0.19, "site_moments_μB": {"Sc1": 0.22, "Sc2": 0.2, "Sc3": 0.27, "Sc4": 0.26}, "spin_polarisation_at_fermi_level_percent": 24, "list_of_orders": [{"order": "parallel spins", "energy_meV_per_magnetic_atom": 0}, {"order": "spins opposed in none of the Sc3–Sc4 pairs at 3.23 Å, all of the Sc1–Sc2 pairs at 3.44 Å, all at 3.69 Å and none at 4.86 Å", "energy_meV_per_magnetic_atom": 4.4}, {"order": "spins opposed in none of the Sc1–Sc2 pairs at 3.44 Å, none at 3.69 Å and all at 4.86 Å (0.2 μB on only half of the Sc)", "energy_meV_per_magnetic_atom": 8.4}]}, "structure": {"cell": {"a": 11.15, "b": 3.41, "c": 7.864, "beta": 123.72}, "sites": [["Sc", "2a", 0, 0, 0], ["Sc", "2a", 0.179, 0, 0.7215], ["Sc", "2a", 0.4156, 0, 0.2768], ["Sc", "2a", 0.7336, 0, 0.4077], ["Cu", "2a", 0.706, 0, 0.0164], ["Ga", "2a", 0.4541, 0, 0.6788]], "relaxed_in": "r²SCAN", "starting_structure": "a calculated one from the Alexandria database"}, "ground_state": {"method": "r²SCAN", "program": "dft", "energy_above_hull_meV_per_atom": 65}, "notes_on_the_results": {"notes": ["By their coarse meshes of k-points, the list's energies can be several meV off.", "The magnetic order is undecided, since the lowest states are too close to rank with confidence. One of them has opposed spins and no net moment, and the values are for another.", "This is the lowest state found from 33 collinear starts. The list's distances and energies, per Sc, are from rougher runs with fewer k-points, on the structure relaxed from parallel spins. With the two compared states relaxed and with the full k-points, the best other state lies 3.7 meV per Sc higher. The list leaves out further states, from +12.2 up."]}}